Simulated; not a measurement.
{"formula": "SrGaIrO5", "space_group": "C2/c", "property": "phonon spectrum", "method": {"name": "harmonic phonons by finite displacements in r²SCAN", "program": "The DFT code for the forces and phonopy 4.13 for the interpolation, with our own scripts for the force constants and sums", "known_error": "In our tests of r²SCAN on magnetic insulators, mostly with a U, the highest optical frequency at Γ, without any longitudinal shift, was typically 1% from the measured one and at worst 35% (17 crystals), and the entropy, which lacks the spins' part, up to 22% too low (4)."}, "notes": ["The force constants are from frozen waves at 6 distinct wavevectors, on a superlattice that is at least 11 Å across.", "The LO–TO splitting is from Born charges and ε∞ found by perturbation theory with PBEsol+U, on the crystal as relaxed in PBEsol+U, with a U of 2.5 eV on Ir, so the longitudinal modes and the highest frequency are less sure than the rest.", "The sums over the modes are given whether or not the crystal survives to each temperature, and leave out anharmonicity, thermal expansion and the spins' part.", "An instability between the calculated wavevectors could be missed, as could a weak one to a uniform strain.", "The Debye temperature is that of a Debye spectrum with the same mean frequency, and can lie far from the usual one, which rests on the sound waves.", "Wavevectors q are in the reciprocal axes of the conventional cell. After ≡ comes the shortest equivalent one.", "The values leave out spin–orbit coupling.", "The remaining notes are on the crystal's structure and ground state.", "The magnetic orders were compared without spin–orbit coupling, which is strong on Ir, and can change which is lowest.", "r²SCAN can choose the wrong magnetic order, or give one to a crystal that really has none."], "caution": "Some of these results are doubtful; see the notes after them.", "values": {"has_imaginary_modes": false, "highest_frequency_cm-1": 768, "optical_frequencies_at_gamma_cm-1": [57, 82, 86, 123, 135, 135, 148, 157, 183, 201, 203, 206, 218, 223, 230, 244, 254, 261, 298, 310, 315, 334, 351, 355, 381, 389, 400, 402, 408, 437, 481, 482, 493, 495, 563, 583, 607, 632, 658, 660, 690, 709, 740, 745, 767], "frequencies_at_zone_boundary_cm-1": {"q = (1/2, 1/2, 0)": [43, 71, 72, 92, 97, 114, 118, 134, 140, 149, 159, 167, 175, 199, 199, 214, 219, 239, 245, 255, 280, 300, 308, 321, 330, 346, 352, 365, 377, 397, 409, 439, 440, 477, 478, 501, 506, 569, 591, 637, 645, 658, 688, 697, 702, 731, 758, 761], "q = (1, 0, 0) ≡ (0, 1, 0)": [45, 58, 81, 99, 108, 120, 128, 134, 138, 148, 154, 178, 186, 193, 208, 218, 224, 231, 250, 260, 278, 293, 298, 320, 328, 335, 347, 381, 391, 397, 408, 425, 455, 470, 481, 482, 511, 587, 588, 626, 646, 654, 690, 697, 709, 740, 744, 744], "q = (1/2, 1/2, 1/2)": [54, 72, 86, 96, 107, 113, 124, 132, 146, 154, 161, 166, 184, 202, 205, 213, 221, 225, 235, 253, 264, 281, 313, 320, 328, 332, 344, 365, 379, 385, 424, 429, 463, 482, 486, 494, 511, 541, 600, 606, 645, 654, 688, 695, 730, 739, 742, 763], "q = (0, 0, 1/2)": [61, 61, 74, 74, 101, 101, 122, 122, 159, 159, 169, 169, 191, 191, 204, 204, 223, 223, 242, 242, 284, 284, 315, 315, 342, 342, 353, 353, 395, 395, 413, 413, 473, 473, 487, 487, 517, 517, 600, 600, 640, 640, 695, 695, 726, 726, 763, 763], "q = (1, 0, 1/2) ≡ (0, 1, 1/2)": [75, 75, 101, 101, 109, 109, 135, 135, 148, 148, 162, 162, 179, 179, 209, 209, 231, 231, 260, 260, 274, 274, 305, 305, 322, 322, 363, 363, 395, 395, 419, 419, 464, 464, 482, 482, 539, 539, 608, 608, 654, 654, 693, 693, 734, 734, 745, 745]}, "dispersion_cm-1": {"(ζ, 0, 0)": {"ζ = 0": [0, 0, 0, 57, 84, 86, 123, 135, 136, 148, 158, 183, 201, 203, 215, 218, 223, 234, 244, 254, 261, 306, 310, 315, 342, 355, 375, 381, 389, 400, 408, 409, 437, 481, 493, 495, 496, 563, 607, 632, 653, 658, 678, 708, 709, 740, 745, 767], "ζ = 1/2*": [48, 62, 71, 87, 90, 122, 126, 132, 136, 148, 158, 176, 186, 195, 200, 203, 226, 232, 248, 251, 281, 301, 313, 314, 330, 341, 362, 364, 382, 390, 418, 424, 452, 471, 477, 492, 515, 573, 592, 637, 643, 657, 684, 697, 715, 730, 752, 763], "ζ = 1": [45, 58, 81, 99, 108, 120, 128, 134, 138, 148, 154, 178, 186, 193, 208, 218, 224, 231, 250, 260, 278, 293, 298, 320, 328, 335, 347, 381, 391, 397, 408, 425, 455, 470, 481, 482, 511, 587, 588, 626, 646, 654, 690, 697, 709, 740, 744, 744]}, "(0, ζ, 0)": {"ζ = 0": [0, 0, 0, 57, 82, 86, 124, 135, 135, 148, 157, 187, 201, 203, 206, 218, 224, 230, 251, 254, 261, 298, 310, 326, 334, 351, 355, 382, 389, 400, 402, 426, 437, 482, 493, 495, 497, 575, 583, 607, 658, 660, 683, 690, 709, 740, 745, 767], "ζ = 1/2*": [25, 46, 62, 77, 104, 113, 129, 132, 136, 147, 157, 158, 191, 206, 216, 216, 230, 234, 239, 251, 273, 296, 306, 326, 327, 345, 355, 370, 394, 400, 402, 424, 458, 465, 488, 488, 507, 580, 587, 611, 653, 660, 690, 695, 704, 731, 745, 767], "ζ = 1": [45, 58, 81, 99, 108, 120, 128, 134, 138, 148, 154, 178, 186, 193, 208, 218, 224, 231, 250, 260, 278, 293, 298, 320, 328, 335, 347, 381, 391, 397, 408, 425, 455, 470, 481, 482, 511, 587, 588, 626, 646, 654, 690, 697, 709, 740, 744, 744]}, "(0, 0, ζ)": {"ζ = 0": [0, 0, 0, 57, 86, 87, 123, 135, 136, 148, 158, 183, 201, 203, 206, 218, 223, 231, 244, 254, 261, 310, 310, 315, 336, 355, 369, 381, 389, 400, 406, 408, 437, 481, 482, 493, 495, 563, 588, 607, 632, 658, 674, 709, 730, 740, 745, 767], "ζ = 1/4*": [27, 42, 65, 69, 91, 98, 112, 120, 154, 154, 162, 177, 196, 201, 207, 209, 221, 229, 243, 248, 264, 308, 314, 315, 335, 352, 355, 366, 394, 396, 410, 411, 453, 479, 482, 492, 500, 546, 593, 605, 634, 651, 682, 704, 728, 730, 758, 764], "ζ = 1/2": [61, 61, 74, 74, 101, 101, 122, 122, 159, 159, 169, 169, 191, 191, 204, 204, 223, 223, 242, 242, 284, 284, 315, 315, 342, 342, 353, 353, 395, 395, 413, 413, 473, 473, 487, 487, 517, 517, 600, 600, 640, 640, 695, 695, 726, 726, 763, 763]}}, "density_of_states": {"bin_width_cm-1": 40, "percent_of_modes": [1, 5, 7, 9, 7, 9, 5, 6, 7, 6, 5, 5, 5, 1, 3, 3, 4, 5, 6, 1]}, "mean_frequency_cm-1": 357, "mean_frequency_by_element_cm-1": {"Sr": 140, "Ga": 245, "Ir": 198, "O": 455}, "debye_temperature_of_the_mean_frequency_K": 685, "widest_gap_cm-1": 0, "zero_point_energy_meV_per_atom": 66.4, "vibrational_free_energy_meV_per_atom": {"50 K": 66, "100 K": 64, "200 K": 55, "298 K": 37, "600 K": -51, "1000 K": -224}, "vibrational_entropy_J_per_K_mol_atoms": {"50 K": 1.6, "100 K": 5.4, "200 K": 13.4, "298 K": 20.3, "600 K": 35.2, "1000 K": 47.3}, "isochoric_heat_capacity_J_per_K_mol_atoms": {"50 K": 3.2, "100 K": 8.2, "200 K": 15.2, "298 K": 19.0, "600 K": 23.1, "1000 K": 24.2}, "isochoric_specific_heat_at_298_K_J_per_g_K": 0.354, "mean_on_site_force_constant_N_per_m": {"Sr": 127, "Ga": 335, "Ir": 658, "O": 229}, "rms_displacement_along_one_axis_at_298_K_Å": null, "rms_displacement_along_one_axis_at_0_K_Å": null, "rms_displacement_by_axis_at_298_K_Å": null}, "structure": {"cell": {"a": 6.779, "b": 9.277, "c": 7.281, "beta": 114.58}, "sites": [["Sr", "4e", 0, 0.3346, 0.25], ["Ga", "4e", 0, 0.6942, 0.25], ["Ir", "4a", 0, 0, 0], ["O", "4e", 0, 0.0705, 0.25], ["O", "8f", 0.0989, 0.2014, 0.5936], ["O", "8f", 0.2012, 0.4377, 0.9216]], "relaxed_in": "r²SCAN", "starting_structure": "a calculated one from the Alexandria database"}, "ground_state": {"method": "r²SCAN", "program": "dft", "energy_above_hull_meV_per_atom": 27, "magnetic_order": "antiferromagnetic"}, "notes_on_the_results": {"notes": ["No mode is imaginary at the wavevectors that were calculated. Between them the interpolation dips to 5i cm⁻¹ in a few modes, which is probably its own error.", "The optical frequencies at Γ are without the shift of the longitudinal modes, which takes none above the highest.", "The zone's boundary is listed only where a wave doubles the cell. The softest mode there has 40% of its kinetic energy on Sr, 35% on Ir, 13% on O and 11% on Ga, and moves the atoms mostly along c. Sr moves furthest.", "The spectrum has no gap wider than 6 cm⁻¹.", "The displacements are unsettled and may be far off, and the sums at 50 to 200 K are less sure than the rest, since they rest on the longest waves, which the interpolation makes too soft.", "The forces are those of its calculated antiferromagnetic order at 0 K.", "The dispersion's lines are in the reciprocal axes of the conventional cell, and run from Γ up to the wave that doubles the primitive cell. A point with * is interpolated, which is least sure for the lowest branches, and can make a real mode imaginary. At ζ = 0 the longitudinal modes have their shift for that direction. Here the interpolation may well make the lowest modes too soft.", "The remaining notes are on the crystal's structure and ground state.", "Against the structure on which the magnetic orders were first compared, the lowest one's relaxation shifts atoms by up to 0.10 Å.", "The ground state's band edges weren't searched for again with spin–orbit coupling, so its gap with that may be too wide.", "Without a U, the gap in r²SCAN of a compound with moments on an open d shell can be several times too narrow.", "By the formula's charges, its Ir has four 5d electrons, and in an octahedron spin–orbit coupling usually leaves such an ion with no moment (J = 0). So the real crystal may well have no moments on Ir, and no order of them. In our tests K₂OsBr₆ and Ba₂YIrO₆ kept their moments even with the coupling, though both are really non-magnetic (Warzanowski et al., doi:10.1103/PhysRevB.108.125120, 2023; and Hammerath et al., arXiv:1707.06027, 2017)."]}, "run_times": {"this_property": ["r²SCAN single point, 122 runs (spin-polarised): from 44 s (32 atoms, 144 k-points) to 6.7 min (64 atoms, 72 k-points) on 16 vCPUs, summing to 3.6 h.", "PBEsol+U single point, 6 runs (32 atoms, 24 k-points, spin-polarised): 23 to 35 s each on 4 vCPUs (AMD EPYC), summing to 3.1 min.", "PBEsol+U single point, 2 runs (32 atoms, spin-polarised): 31 s (128 k-points) and 73 s (96 k-points) on 16 vCPUs.", "PBEsol+U search for the lowest filling of the orbitals (32 atoms, 8 k-points, spin-polarised, light settings): 77 s on 4 vCPUs (AMD EPYC).", "PBEsol+U relaxation (32 atoms, 48 k-points, spin-polarised, 5 steps): 33 s on 16 vCPUs (Intel Xeon).", "PBEsol+U single point with band energies, 3 runs (32 atoms, 96 k-points, spin-polarised): from 42 s (bands at 44 k-points) to 94 s (bands at 76 k-points) on 16 vCPUs, summing to 3.3 min.", "PBEsol+U DFPT permittivity and Born charges with their ground state (32 atoms, 96 k-points, further k-points of its own for the field's response, spin-polarised): 7.6 min on 16 vCPUs (AMD EPYC).", "phonopy, phonon spectrum and thermal properties from given force constants (16 atoms): 6 s on 4 vCPUs (AMD EPYC).", "phonopy, phonon density of states from given force constants (16 atoms): 3 s on 4 vCPUs (AMD EPYC).", "phonopy, phonon dispersion from given force constants (16 atoms): 3 s on 4 vCPUs (AMD EPYC).", "Together these used 62 vCPU-hours."]}}